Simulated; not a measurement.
{"material": "AlN with B on 16.7% of the cation sites, as a (0001) film at +1% biaxial strain", "wanted": "its permittivity, stiffness and piezoelectric constants", "series": ["AlN with 8 X on cation sites, in a cell of 48 formula units, as a film at +1% strain: the element X changes", "AlN with n B on cation sites, in a cell of 48 formula units, as a film at +1% strain: the number n changes", "AlN with 8 B on cation sites, in a cell of 48 formula units, as a film: the strain changes", "Wurtzites with 8 B on cation sites, in a cell of 48 formula units, as a film at +1% strain: the host changes"], "method": "Plane-wave PAW DFT in our DFT code, at 0 K, in a neutral periodic cell of 48 formula units, Al40B8N48, with a smooth cutoff centred at 570 eV (510 in HSE06). Structures were searched with the learned potential PET-MAD, and relaxed on the forces of r²SCAN+rVV10. The cations are in one fixed quasi-random arrangement. The film is a bulk cell with no surfaces, whose plane is held at this strain from the same composition's stress-free wurtzite phase (positive is tensile). Its height is free. Values in r²SCAN, PBEsol and LDA are each relaxed again in that functional, on its own lattice. Gaps are between the last filled and the first empty level on four k-points that include Γ, after a search for lower electronic states, and HSE06's are on the r²SCAN+rVV10 structures. Optical permittivities and Born charges are by perturbation theory, on k-points that our DFT code refines. The ions' harmonic response, the stiffness and the Berry phases are by finite differences on the k-point (¼, ¼, ¼).", "definitions": "Permittivities are relative and at fixed strain, stiffnesses are at fixed field, and piezoelectric constants are the proper ones. All are those of one domain, with no part from moving walls, hopping defects or a change of phase. Axis 3 is c, from a cation to the anion that it bonds along c, and the tensors are averaged about it. d33f = e33/C33 and e31f = e31 − e33·C13/C33 are a clamped film's, kt² = e33²/(e33² + ε₀·ε33·C33), and the sound speed is the longitudinal one at open circuit. Stiffnesses are the slopes of the stress in the strained state, and C13 is that of σ3. The effective polar frequency is that at which one vibration with all the Born charges' strength would give the ions' part of the permittivity. The shifts are means along axis 3, for a field or a strain along it, and linearity is tested only there. Coordinations are Hoppe's effective ones.", "known_errors": ["Mean errors of r²SCAN+rVV10 against measurements at room temperature, with marks that were set beforehand: undoped wurtzites' stiffness, 5% on 15 values (mark 10%); undoped wurtzites' piezoelectric constants, 17% on 6 values (mark 20%); undoped wurtzites' static permittivity, 8% on 5 values (mark 15%); AlScN's stiffness, 5% on 14 values (mark 10%) and 8% on 6 changes with doping (mark 50%); AlScN's piezoelectric constants e, 10% on 11 values (mark 20%) and 22% on 2 changes with doping (mark 50%); AlScN's piezoelectric constants d, 13% on 7 values (mark 30%); d33 in wurtzite alloys other than AlScN, 57% on 4 values (mark 30%), which misses; their gain in d33, 37% on 6 changes with doping (mark 50%); AlN alloys' coupling, 36% on 7 values (mark 30%) and 65% on 2 changes with doping (mark 50%), which misses; AlN alloys' sound speed, 6% on 5 values (mark 7%) and 20% on 3 changes with doping (mark 50%); AlN alloys' static permittivity, 19% on 8 values (mark 20%); wurtzites' optical permittivity, 12% on 11 values (mark 10%) and 37% on 5 changes with doping (mark 50%), which misses.", "For AlN and its alloys alone, the sizes were off by these amounts: static permittivity −35 to +15% (9 values); constants e −13 to +24% (14 values); constants d −22 to +28% (9 values); coupling −4 to +94% (7 values); stiffness −16 to +14% (19 values); optical permittivity −6 to −3% (3 values).", "Most alloys' measured values are films' or resonators', and laboratories differ by up to about half, so that error may not all be the method's. Strained films, GaN's piezoelectric constants and hosts other than AlN, GaN and ZnO weren't checked against measurements.", "Against denser k-meshes, in three alloys, the semilocal permittivities, stiffnesses and e33 moved by 0.2% at most, and the shears' e by under 2%.", "In 8 polar cells VASP, along our DFT code's patterns of shifts, differed on average by 12.6% in the ions' part of ε33, 1.2% in e33 and 0.3% in C33.", "In 12 nitride alloys, the standard deviation between two or three quasi-random arrangements was 0 to 8% in e33, 1 to 12% in d33f and 0 to 5% in ε33."], "phases": {"wurtzite": {"static_permittivity_33": {"r²SCAN+rVV10": 10.09, "r²SCAN": 10.13, "PBEsol": 10.63, "LDA": 10.31}, "static_permittivity_11": {"r²SCAN+rVV10": 9.15, "r²SCAN": 9.27, "PBEsol": 9.34, "LDA": 9.04}, "optical_permittivity_33": {"r²SCAN+rVV10": 4.51, "r²SCAN": 4.49, "PBEsol": 4.9, "LDA": 4.8}, "optical_permittivity_11": {"r²SCAN+rVV10": 4.37, "r²SCAN": 4.35, "PBEsol": 4.73, "LDA": 4.63}, "e33_C_per_m2": {"r²SCAN+rVV10": 1.51, "r²SCAN": 1.46, "PBEsol": 1.67, "LDA": 1.74}, "e31_C_per_m2": {"r²SCAN+rVV10": -0.4, "r²SCAN": -0.37, "PBEsol": -0.49, "LDA": -0.53}, "e15_C_per_m2": {"r²SCAN+rVV10": 0.01, "r²SCAN": 0.05, "PBEsol": -0.1, "LDA": -0.14}, "d33f_pm_per_V": {"r²SCAN+rVV10": 3.96, "r²SCAN": 3.82, "PBEsol": 4.69, "LDA": 4.68}, "e31f_C_per_m2": {"r²SCAN+rVV10": -0.87, "r²SCAN": -0.81, "PBEsol": -1.04, "LDA": -1.1}, "thickness_coupling_kt2_percent": {"r²SCAN+rVV10": 6.3, "r²SCAN": 5.8, "PBEsol": 7.7, "LDA": 8.2}, "C33_GPa": {"r²SCAN+rVV10": 382, "r²SCAN": 381, "PBEsol": 356, "LDA": 372}, "C11_GPa": {"r²SCAN+rVV10": 413, "r²SCAN": 410, "PBEsol": 389, "LDA": 408}, "C12_GPa": {"r²SCAN+rVV10": 133, "r²SCAN": 130, "PBEsol": 130, "LDA": 137}, "C13_GPa": {"r²SCAN+rVV10": 118, "r²SCAN": 116, "PBEsol": 117, "LDA": 122}, "C44_GPa": {"r²SCAN+rVV10": 134, "r²SCAN": 134, "PBEsol": 125, "LDA": 131}, "sound_speed_along_c_km_per_s": {"r²SCAN+rVV10": 11.14, "r²SCAN": 11.12, "PBEsol": 10.86, "LDA": 11.01}, "gap_eV": {"r²SCAN+rVV10": 4.82, "r²SCAN": 4.83, "PBEsol": 4.06, "LDA": 4.31, "HSE06": 5.59}, "lattice_constants_A": {"r²SCAN+rVV10": [3.048, 4.814], "r²SCAN": [3.052, 4.82], "PBEsol": [3.055, 4.818], "LDA": [3.032, 4.781]}, "what_explains_them_in_r²SCAN+rVV10": {"c_over_a": 1.579, "mean_u": 0.3835, "least_and_most_buckling_of_a_column_A": [0.48, 0.77], "volume_per_cation_site_A3": 19.37, "density_g_per_cm3": 3.283, "by_element": {"Al": {"coordination": 4.0, "bond_A": 1.886, "bader_charge_e": 2.5, "born_charge_11_33_e": [2.54, 2.73], "shift_against_N_pm_per_MV_per_cm": 0.22, "shift_against_N_pm_per_percent_of_strain": 1.05}, "B": {"coordination": 3.9, "bond_A": 1.656, "bader_charge_e": 2.18, "born_charge_11_33_e": [2.34, 2.3], "shift_against_N_pm_per_MV_per_cm": 0.21, "shift_against_N_pm_per_percent_of_strain": -0.19}, "N": {"coordination": 3.7, "bond_A": 1.823, "bader_charge_e": -2.44, "born_charge_11_33_e": [-2.5, -2.66]}}, "mean_stress_in_the_plane_GPa": 4.9, "effective_polar_frequency_11_33_per_cm": [625, 612], "ions'_part_of_the_permittivity_33": {"linear": 5.58, "between fields of ±1 MV/cm": 5.58}, "with_the_ions_clamped": {"e33_C_per_m2": -0.42, "C33_GPa": 499}, "ions'_part_of_e33_C_per_m2": {"linear": 1.93, "between strains of ±0.5%": 1.93}}}}, "changes": {"from": "AlN with B on 16.7% of the cation sites, as a (0001) film at 0% biaxial strain", "the wurtzite phase's static permittivity along c": {"r²SCAN+rVV10": 0.04, "r²SCAN": 0.01, "PBEsol": 0.13, "LDA": 0.14, "methods_agree_on_the_sign": "too close to tell"}, "the wurtzite phase's e33, in C/m²": {"r²SCAN+rVV10": 0.33, "r²SCAN": 0.35, "PBEsol": 0.3, "LDA": 0.29, "methods_agree_on_the_sign": "yes"}, "the wurtzite phase's d33 with its plane clamped, in pm/V": {"r²SCAN+rVV10": 1.03, "r²SCAN": 1.06, "PBEsol": 1.08, "LDA": 1.04, "methods_agree_on_the_sign": "yes"}, "the wurtzite phase's thickness coupling kt², in %": {"r²SCAN+rVV10": 2.6, "r²SCAN": 2.5, "PBEsol": 2.6, "LDA": 2.7, "methods_agree_on_the_sign": "yes"}, "the wurtzite phase's C33, in GPa": {"r²SCAN+rVV10": -22, "r²SCAN": -20, "PBEsol": -24, "LDA": -27, "methods_agree_on_the_sign": "yes"}}, "r²SCAN+rVV10_structure_of_the_wurtzite_phase": {"cell_A": [[9.145, 0.0, 0.0], [0.0, 10.56, 0.0], [0.0, 0.0, 9.628]], "fractional_positions": {"Al": "0.9981 0.9983 0.0003; 0.1686 0.2528 0.9997; 0.9994 0.1719 0.2496; 0.1713 0.4237 0.2544; 0.0044 0.9995 0.4997; 0.1725 0.2498 0.5006; 0.9998 0.1664 0.7507; 0.1742 0.4240 0.7429; 0.9949 0.4979 0.0048; 0.1750 0.7462 0.9986; 0.9965 0.6636 0.2499; 0.1756 0.9119 0.2557; 0.0039 0.5021 0.4957; 0.1798 0.7430 0.4983; 0.0024 0.6660 0.7508; 0.1742 0.9106 0.7428; 0.3388 0.0001 0.9990; 0.4994 0.2504 0.9931; 0.3360 0.1640 0.2542; 0.4981 0.4284 0.2526; 0.4938 0.2549 0.5043; 0.3345 0.1704 0.7446; 0.3373 0.5059 0.9893; 0.5014 0.7479 0.0041; 0.4981 0.9102 0.2490; 0.4913 0.7451 0.4914; 0.4981 0.9132 0.7486; 0.8306 0.2497 0.0053; 0.6632 0.1738 0.2438; 0.6575 0.0032 0.4986; 0.8314 0.2521 0.4942; 0.6633 0.1682 0.7543; 0.8267 0.4156 0.7489; 0.6668 0.5003 0.0051; 0.8230 0.7510 0.0049; 0.8259 0.9153 0.2457; 0.6579 0.4999 0.4932; 0.8301 0.7516 0.4957; 0.6548 0.6604 0.7491; 0.8256 0.9172 0.7544", "B": "0.3356 0.9983 0.5053; 0.5029 0.4223 0.7482; 0.3395 0.6545 0.2562; 0.3397 0.5020 0.5007; 0.3404 0.6649 0.7468; 0.6645 0.9999 0.0058; 0.8344 0.4222 0.2593; 0.6687 0.6595 0.2597", "N": "0.0019 0.9958 0.1961; 0.1710 0.2542 0.1960; 0.0021 0.1690 0.4428; 0.1888 0.4256 0.4517; 0.9998 0.9947 0.6953; 0.1660 0.2533 0.6931; 0.9992 0.1674 0.9468; 0.1669 0.4214 0.9407; 0.9832 0.4905 0.2033; 0.1881 0.7372 0.1986; 0.0027 0.6723 0.4430; 0.1879 0.9209 0.4529; 0.9957 0.4995 0.6896; 0.1882 0.7346 0.6945; 0.9971 0.6697 0.9492; 0.1698 0.9147 0.9392; 0.3354 0.9987 0.1897; 0.4956 0.2606 0.1888; 0.3355 0.1478 0.4514; 0.4772 0.4247 0.4453; 0.3366 0.0020 0.6744; 0.4994 0.2724 0.6999; 0.3326 0.1655 0.9380; 0.5020 0.4183 0.9208; 0.3345 0.5194 0.1873; 0.4993 0.7295 0.2047; 0.3353 0.6442 0.4265; 0.4808 0.9216 0.4462; 0.3502 0.5108 0.6831; 0.4815 0.7409 0.6901; 0.3390 0.6688 0.9157; 0.5177 0.9222 0.9485; 0.6626 0.0025 0.1753; 0.8311 0.2721 0.2007; 0.6602 0.1710 0.4387; 0.8325 0.4201 0.4255; 0.6613 0.0019 0.6900; 0.8311 0.2487 0.6898; 0.6663 0.1490 0.9517; 0.8293 0.4148 0.9411; 0.6805 0.5086 0.2064; 0.8109 0.7400 0.2010; 0.6644 0.6672 0.4253; 0.8289 0.9207 0.4399; 0.6486 0.4906 0.6905; 0.8269 0.7476 0.6920; 0.6640 0.6640 0.9406; 0.8136 0.9248 0.9527"}}, "run_times": ["one phase's search with PET-MAD, and its r²SCAN+rVV10 relaxations in our DFT code (96 atoms): 140 s on 4 vCPUs (AMD EPYC).", "one phase's search with PET-MAD, and its r²SCAN+rVV10 relaxations in our DFT code (96 atoms): 214 s on 8 vCPUs (AMD EPYC).", "one phase's r²SCAN+rVV10 relaxations in our DFT code as a clamped film, with starts and steps from PET-MAD (96 atoms): 189 s on 4 vCPUs (AMD EPYC).", "r²SCAN+rVV10 relaxations and responses to fields and strains, for 1 phase, in our DFT code (96 atoms): 629 s on 8 vCPUs (AMD EPYC).", "the phases relaxed again in r²SCAN, in our DFT code, with steps from PET-MAD (96 atoms): 77 s on 4 vCPUs (AMD EPYC).", "r²SCAN relaxations and responses to fields and strains, for 1 phase, in our DFT code (96 atoms): 431 s on 8 vCPUs (AMD EPYC).", "the phases relaxed again in PBEsol, in our DFT code, with steps from PET-MAD (96 atoms): 64 s on 4 vCPUs (AMD EPYC).", "PBEsol relaxations and responses to fields and strains, for 1 phase, in our DFT code (96 atoms): 283 s on 8 vCPUs (AMD EPYC).", "the phases relaxed again in LDA, in our DFT code, with steps from PET-MAD (96 atoms): 87 s on 4 vCPUs (AMD EPYC).", "LDA relaxations and responses to fields and strains, for 1 phase, in our DFT code (96 atoms): 319 s on 8 vCPUs (AMD EPYC).", "HSE06 single points in our DFT code, with a search for lower electronic states (96 atoms): 12 s on one H200."]}